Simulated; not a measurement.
{"formula": "BaSr2ZnO4", "space_group": "Cmcm", "property": "Bader charges", "method": {"name": "r²SCAN, with Bader's analysis of the density", "program": "our DFT code", "known_error": "In our tests on over 100 crystals, our DFT code's and VASP's mean charges of an element differed by 0.01 e in the median, and by about 0.3 e at most, in perchlorates, where our DFT code's match a calculation with all the electrons."}, "notes": ["Sites are numbered by element in the order of the structure's list, and are given only where an element's atoms differ by 0.05 e or more.", "A Bader charge is not an oxidation state: in a salt it's usually smaller, and in an alloy it also counts how the atoms share the space.", "Our own script averages the atoms' charges, and gives any maximum of the density on a bond between two like atoms of a non-metal or metalloid to those atoms.", "The remaining notes are on the crystal's structure and ground state.", "The gap in r²SCAN is typically 20 to 30% too narrow, by our tests."], "structure": {"cell": {"a": 3.58, "b": 12.109, "c": 12.345}, "sites": [["Ba", "4c", 0, 0.1059, 0.25], ["Sr", "8f", 0, 0.369, 0.0459], ["Zn", "4c", 0, 0.8335, 0.25], ["O", "4a", 0, 0, 0], ["O", "4c", 0, 0.4218, 0.25], ["O", "8f", 0, 0.2658, 0.6264]], "relaxed_in": "r²SCAN", "starting_structure": "a calculated one from the Alexandria database"}, "values": {"mean_charges_e": {"Ba": 1.53, "Sr": 1.54, "Zn": 1.14, "O": -1.44}, "charges_of_unlike_sites_e": {"O1": -1.51, "O2": -1.38, "O3": -1.43}, "mean_basin_volumes_Å3": {"Ba": 24.6, "Sr": 16.5, "Zn": 10.8, "O": 16.3}}, "ground_state": {"method": "r²SCAN", "program": "our DFT code", "energy_above_hull_meV_per_atom": 23, "magnetic_order": "none"}, "run_times": {"this_property": ["Our DFT code, r²SCAN single point with Bader charges (16 atoms, 225 k-points): 64 s on 4 vCPUs (Intel Xeon)."]}}